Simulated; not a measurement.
{"formula": "PtTiSe4", "space_group": "P2/m", "property": "one free layer's structure and bands, and the energy to peel it off the crystal", "method": {"name": "r²SCAN+rVV10, with HSE06 for the gap that is marked so", "program": "dft", "known_error": "In our tests its exfoliation energies lay within the wide scatter of measurements for three crystals and 35% under the one measurement for a fourth, the gaps of 11 monolayers were on average a fifth narrower than tunnelling spectra give on a substrate (which itself narrows them), and the ionisation energies of three dichalcogenides were within 0.15 eV of the usual values on a substrate, so that with the narrow gaps their affinities came out 0.4 to 0.6 eV too large, while wide-gap BN's ionisation energy was 1.5 eV too small. Those tests were all without HSE06."}, "notes": ["The layer's other figures leave out spin–orbit coupling.", "The shortest contact between the crystal's layers is Se–Se.", "The layer was relaxed with about 14 Å of vacuum between its images, keeping its symmetry, and wasn't tested for distortions or unstable vibrations. Its cell is converged to about 0.3% by its stress, with any steps made between relaxations in fixed cells.", "The space group and the ground state are the bulk crystal's, as are the sizes of the errors in the later notes, though their warnings about the method hold for the layer too."], "caution": "Some of these results are doubtful; see the notes after them.", "structure": {"free_layer": {"layer_group_in_its_standard_setting": "p2/m11", "cell": {"a": 3.617, "b": 6.095, "gamma": 90.0}, "columns": ["element", "x", "y", "height_Å"], "atoms": [["Pt", 0.0, 0.0, 0.0], ["Ti", 0.5, 0.5, 0.0], ["Se", 0.0, 0.334, -1.512], ["Se", 0.5, 0.8439, -1.465], ["Se", 0.5, 0.1561, 1.465], ["Se", 0.0, 0.666, 1.512]], "relaxed_in": "r²SCAN+rVV10"}, "bulk_crystal": {"cell": {"a": 6.111, "b": 3.64, "c": 5.97, "beta": 91.2}, "sites": [["Pt", "1a", 0, 0, 0], ["Ti", "1e", 0.5, 0.5, 0], ["Se", "2m", 0.3298, 0, 0.7473], ["Se", "2n", 0.1617, 0.5, 0.2431]], "relaxed_in": "r²SCAN+rVV10", "starting_structure": "a calculated one from the Alexandria database"}}, "values": {"exfoliation_energy_meV_per_Å2": 21.4, "exfoliation_energy_meV_per_atom": 79, "layer_band_gap_eV": 0.18, "layer_gap_is_direct": false, "layer_least_direct_gap_eV": 0.3, "layer_valence_top_at": "Γ", "layer_conduction_bottom_at": "a point 0.5 of the way from Γ to S", "layer_band_gap_hse06_eV": 0.58, "layer_band_gap_with_spin_orbit_eV": 0.11, "layer_ionisation_energy_eV": 5.33, "layer_electron_affinity_eV": 5.14, "layer_magnetic_order": "none", "layer_thickness_between_outermost_nuclei_Å": 3.02, "layer_strain_when_freed_percent": {"least": -0.6, "greatest": -0.3}, "layer_spacing_in_the_crystal_Å": 5.97, "shortest_contact_between_layers_Å": 3.65}, "ground_state": {"method": "r²SCAN+rVV10", "program": "dft", "energy_above_hull_meV_per_atom": 77, "magnetic_order": "none"}, "notes_on_the_results": {"notes": ["Where the edges lie is less sure than the gap, since other valleys may come close.", "In HSE06, by the DFT code, at the same positions and without spin–orbit coupling, the layer's gap is 0.58 eV, indirect by 0.10 eV. The crystal's gap in HSE06 is 0.46 eV.", "In the DFT code's r²SCAN+rVV10, the layer's gap is 0.11 eV with spin–orbit coupling and 0.18 eV without. The gaps alone don't show whether it has inverted the bands.", "The remaining notes are on the crystal's structure and ground state.", "In r²SCAN+rVV10, a gap as narrow as this crystal's is often half the real one, or less.", "Spin–orbit coupling takes the ground state's density of states at the Fermi level from 0.00 to 0.04 per eV per atom."]}, "run_times": {"this_property": ["r²SCAN+rVV10 single point, 11 runs (6 atoms): from 10 s (135 k-points, spin-polarised, cell with vacuum) to 25 s (1,485 k-points) on 16 vCPUs (AMD EPYC), summing to 3.3 min.", "r²SCAN+rVV10 single point, 3 runs (6 atoms): from 10 s (30 k-points) to 19 s (135 k-points, cell with vacuum) on 4 vCPUs (AMD EPYC), summing to 40 s.", "r²SCAN+rVV10 relaxation in a fixed cell, 4 runs (6 atoms, 135 k-points, cell with vacuum): from 11 s (4 steps) to 16 s (5 steps) on 16 vCPUs (AMD EPYC), summing to 52 s.", "r²SCAN+rVV10 single point with band energies, 2 runs (6 atoms, 45 k-points, bands at 115 k-points, cell with vacuum): 8 to 10 s each on 16 vCPUs (AMD EPYC).", "r²SCAN+rVV10 single point with band energies, 2 runs (6 atoms, 45 k-points, bands at 40 k-points, cell with vacuum): 16 to 17 s each on 4 vCPUs (AMD EPYC).", "HSE06 single point with band energies, 2 runs (6 atoms, 70 k-points): 24 s (bands at 5 k-points) and 24 s (bands at 6 k-points) on 32 vCPUs (AMD EPYC).", "HSE06 single point with band energies, 2 runs (6 atoms, 128 k-points): 20 s (bands at 4 k-points) and 22 s (bands at 5 k-points) on 16 vCPUs (AMD EPYC).", "HSE06 single point (6 atoms, 70 k-points): 20 s on 32 vCPUs (AMD EPYC).", "HSE06 single point (6 atoms, 128 k-points): 16 s on 16 vCPUs (AMD EPYC).", "r²SCAN+rVV10+SOC single point with band energies, 2 runs (6 atoms, 30 k-points): 10 s (bands at 14 k-points) and 18 s (with a search for the band edges over many further k-points) on 16 vCPUs (AMD EPYC).", "Together these used 2.3 vCPU-hours."]}}